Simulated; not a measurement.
{"formula": "CsTmZnTe3", "space_group": "Cmcm", "property": "the gap and the moments in HISS, a hybrid with two range separations", "method": {"name": "a middle-range hybrid, starting from the crystal as relaxed in r²SCAN+rVV10", "program": "dft", "run_in": "HISS", "in_general": "HISS has exact exchange only at middle range (Lucero et al., 2012). Spin–orbit coupling and zero-point motion are left out. Allowing for those, in our tests it usually beat HSE06 in main-group semiconductors above 1.5 eV (tetrahedral ones mostly within 0.3), copper and silver halides, and wide-gap ionic crystals, though there it stays too narrow. Narrower gaps were too wide, and transition-metal oxides' by up to 3 eV. The DFT code gives the levels and the moments, and our own scripts find the band edges among them.", "caveats": ["The 4f electrons of Tm are held in the core, so these bands lack their levels, some of which may really lie inside a gap.", "Spin–orbit coupling, which is left out, may narrow this gap. In our tests on 257 tellurides, pooled over methods from PBE and r²SCAN to hybrids and G₀W₀, it took 0.2 eV off the gap in the median, and up to 0.6.", "The authors of HISS fitted its three parameters partly to the band gaps of a small set of solids, and this crystal may have been among them.", "Our PAW files hold the 4f electrons of Tm in the core, as those of a trivalent ion, so its 4f moments and levels are left out unless a method treats that shell by name."]}, "notes": ["The DFT code calculated the crystal as relaxed in r²SCAN+rVV10, with no atom moved, in HISS, which has exact exchange only at middle range, on PBE: at most 36%, where two electrons are 0.8 Å apart, and none where they meet or are far apart.", "The 4f electrons of Tm are held in the core, so these bands lack their levels, some of which may really lie inside a gap."], "structure": {"cell": {"a": 4.346, "b": 16.742, "c": 11.509}, "sites": [["Cs", "4c", 0, 0.2549, 0.25], ["Tm", "4a", 0, 0, 0], ["Zn", "4c", 0, 0.5401, 0.25], ["Te", "4c", 0, 0.9419, 0.25], ["Te", "8f", 0, 0.3784, 0.5547]], "relaxed_in": "r²SCAN+rVV10", "starting_structure": "a measured one from the Crystallography Open Database"}, "values": {"band_gap_by_HISS_in_eV": 2.35, "excess_of_the_least_direct_gap_over_the_band_gap_by_HISS_in_eV": 0.04}, "notes_on_the_results": {"notes": ["Band gap (HISS): 2.35 eV, indirect, from Γ to the zone-boundary point k = (0, 1, 0). The least direct gap is 2.38 eV, at Γ. Spin–orbit coupling, which is left out, may narrow this gap. In our tests on 257 tellurides, pooled over methods from PBE and r²SCAN to hybrids and G₀W₀, it took 0.2 eV off the gap in the median, and up to 0.6. r²SCAN+rVV10's own gap is 1.72 eV, and direct. Here k is in the reciprocal axes of the conventional cell."]}, "run_times": {"this_calculation": ["HISS single point with band energies (12 atoms, 24 k-points, bands at 3 k-points): 3.1 min on 16 vCPUs (AMD EPYC)."]}}